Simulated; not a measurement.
{"formula": "As2Te3", "space_group": "R-3m", "property": "refractive index and optical absorption", "method": {"name": "r²SCAN+rVV10 by independent particles, moved to HSE06's gap, without excitons, local fields, phonons or spin–orbit coupling", "program": "dft", "known_error": "In our tests on 54 crystals with direct gaps over 1.2 eV, it missed the refractive index measured below the gap by 3% on average, while Abbe numbers were about a quarter too high, and absorption near the edge was often only half the measured."}, "notes": ["Local fields would lower the index and the absorption most for light polarised perpendicular to its layers. In our tests on four layered semiconductors, that index less the one within the layers was 0.2 to 0.6 too high, so a large birefringence may be half the real one, and a small one many times too small or of the wrong sign. If p, d or f levels of Te form a band edge, spin–orbit coupling mixes them, which can shrink the spread between polarisations.", "Coordinates of k are in the reciprocal axes of the conventional cell.", "The remaining notes are on the crystal's structure and ground state.", "A real form can lie above another if it is made at high pressure or temperature. DFT can also misrank two forms, as r²SCAN puts rutile above anatase, and hcp Co above bcc.", "The ground state's two gaps alone don't show whether spin–orbit coupling has inverted the bands."], "caution": "Some of these results are doubtful; see the notes after them.", "values": {"refractive_index_at_long_wavelengths": 6.92, "electronic_permittivity": 48.0, "refractive_index_at_589_nm": 5.4, "refractive_index_at_589_nm_by_polarisation": {"across c": 5.07, "along c": 6.07}, "birefringence_at_long_wavelengths": 0.729, "birefringence_at_589_nm": 1.001, "abbe_number": null, "onset_of_direct_absorption_at_1_per_μm_eV": 0.64, "onset_above_band_gap_eV": 0.12, "onset_of_direct_absorption_at_10_per_μm_eV": 0.92, "direct_absorption_at_589_nm_per_μm": 150, "efficiency_of_an_ideal_solar_cell_0.5_μm_thick_by_direct_absorption_percent": 14.7}, "measured": ["Measured on As2Te3 (phase not stated): refractive index 3.8 (film, wavelength 1-8 um)."], "structure": {"cell": {"a": 4.048, "c": 29.963}, "sites": [["As", "6c", 0, 0, 0.3949], ["Te", "3a", 0, 0, 0], ["Te", "6c", 0, 0, 0.2188]], "relaxed_in": "r²SCAN+rVV10", "starting_structure": "a calculated one from the Materials Project"}, "ground_state": {"method": "r²SCAN+rVV10", "program": "dft", "energy_above_hull_meV_per_atom": 17, "magnetic_order": "none"}, "notes_on_the_results": {"notes": ["Every transition is moved up by 0.22 eV, which makes the least direct gap 0.56 eV, as in HSE06. The band gap in HSE06 is 0.52 eV, and without phonons nothing is absorbed between the two.", "The transition across r²SCAN+rVV10's least direct gap, at a point near k = (0, 0.1, 1.18), is allowed: its Kane energy 2|p|²/m is 1.3 eV, as a mean over polarisations (0.01 across c and 3.9 along c).", "Some polarisation reaches 1 per μm at 0.56 eV, and at 0.73 eV all of them do, a spread of 0.17 eV. By axis, it is first reached at 0.73 eV across c and 0.56 eV along c.", "Up to 8 eV, the mean ε₂, smoothed, has peaks of 87 at 1.9 eV and 4.2 at 7.3 eV.", "Light of 589 nm lies above the direct gap, so the index there is the real part of a complex one, which we haven't tested and which can change fast with the wavelength. The mean index doesn't rise from 656 nm to 486, where it is 7.86 and 3.06, so it has no Abbe number.", "Sunlight (AM1.5G) offers 66.2 mA/cm² above the band gap of 0.52 eV, of which a film 500 nm thick on a mirror, with no reflection at its front, absorbs 61.8. With only the radiative loss of a perfect absorber with that gap, a film's efficiency would be 14.7%.", "Spin–orbit coupling, which is left out, narrows the least direct gap by 0.14 eV, and may move the onsets by as much.", "The onsets share the error of HSE06's gap. In our tests on 27 semiconductors to which it gave under 1 eV, HSE06 missed the measured gap by 0.2 eV on average.", "The remaining notes are on the crystal's structure and ground state.", "The crystal lies 17 meV per atom above another structure of this formula, a measured one (COD 9017478) in space group C2/m, whose strongest bonds, judged by their lengths, form chains.", "In r²SCAN+rVV10, a gap as narrow as this crystal's is often half the real one, or less."]}, "run_times": {"this_property": ["HSE06 single point with band energies, 3 runs (5 atoms, 121 k-points): from 1.7 min (bands at 7 k-points) to 2.1 min (bands at 12 k-points) on 16 vCPUs, summing to 5.7 min.", "r²SCAN+rVV10 single point with independent-particle optics, 2 runs (5 atoms, 338 k-points): 16 s (1 k-point for the optics, 8 empty bands) and 49 min (26 empty bands) on 4 vCPUs (AMD EPYC).", "Together these used 4.8 vCPU-hours."]}}